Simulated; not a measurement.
{"material": "amorphous Y₂Zr₂O₇ on monolayer WSe₂", "family": "amorphous insulators on monolayer channels", "design": {"channel": "WSe2", "host": "Zr", "guest": "Y", "share": 0.5, "nitrogen": 0}, "what": "one periodic stack of partly crystallised Y₂Zr₂O₇ and monolayer WSe₂, with two interfaces", "formula": "W12Y22Zr22H8O81Se24", "method": "A stack is periodic, with one perfect trigonal prismatic sheet of 12 formula units between the two faces of a film of the insulator. The film was melted and quenched alone by the learned potential PET-MAD, with every mass set to 25 u, and four hydrogens on each face, which extra anions balance (two H₂O in an oxide). Restraints kept it within 21 Å, the anions apart, and each hydrogen on an anion near its face. That potential, with D3's dispersion, laid the sheet on the film and set the stack's height. Then r²SCAN+rVV10 relaxed its atoms for up to about eight steps at Γ, and r²SCAN at one other k-point lined up the sheet and the film's middle by the potentials at their atoms. The insulator's edges are medians over 6 cells of the glass alone, which PET-MAD quenched and r²SCAN relaxed. They are from PBE0 with 1/ε∞ of exact exchange, in one snapshot of PET-MAD's zero-point and 300 K vibrations. The sheet is cut from the 2H crystal, as r²SCAN+rVV10 relaxes that. Its edges are the free sheet's in HSE06, each moved as spin–orbit coupling moves r²SCAN's. The code is our DFT code, but for the crystal, the spin–orbit shifts and the glass's ε∞, which are VASP's.", "check_against_measurements": {"summary": "This method failed its check, against 20 barriers for holes by photoemission on MoS₂ and WS₂ of one or more layers. A change of insulator was 1.31 eV off (root mean square), where 0.5 was allowed and predicting no change gives 1.28. The values were 1.0 eV off, and the worst, one each of TiO₂ and ZnO, 2.5 eV. Three changes of channel on silica were 0.95 eV off, against 0.57. Six conduction edges by internal photoemission were from 0.4 eV too low to 1.4 eV too high. These figures are from before hydrogen was tethered to the anions in the melt. The channel's gap, which the barrier for electrons subtracts, is unchecked, as are the density, the permittivity and the bonds.", "properties": {}}, "caveats": ["The barriers rest on the dipoles of the film's faces, which the potential and the assumed amount of hydrogen set, and the standard errors leave that out. The potential feels no long-range field, and nothing keeps a film unpolarised. So a stack's barriers are for the film's middle, between faces whose own can differ by 2 eV. An insulator that is grown on a sheet may meet it quite differently, and its screening of the sheet's gap isn't included.", "A stack has a gap if r²SCAN gives it over 0.3 eV at its one k-point. The others are averaged in, and the mean is unsound if they are the majority.", "By our own rule, a cell is partly crystallised if its cations' strongest Bragg peak is over half a perfect crystal's. Glassy ones have 0.15 to 0.4 of it, and some lie between.", "The hybrid's gaps of these glasses can miss those of real films by about 2 eV either way. Silica's is 9.9 eV against a measured 8.9 (Afanas'ev and Stesmans, 2000).", "The quick quench leaves defects in some films, such as molecules of water, or silicon with under four anions."], "this_stack": {"electron_barrier_ev": 2.121, "hole_barrier_ev": 1.845, "r2scan_gap_at_one_k_point_ev": 2.21}, "mean_of_all_stacks": {"electron_barrier_ev": 1.935, "hole_barrier_ev": 2.029, "percent_with_a_gap": 100.0}, "partly_crystallised": true, "strongest_bragg_peak_of_the_cations": 0.56, "closest_pair_across_without_hydrogen": {"atoms": "Se–O", "angstrom": 2.82}, "hydrogens_on_no_anion": 0, "oxygens_with_two_or_more_hydrogens": 0, "quench_ps": 14.7, "structure_from_learned_potential": {"lattice_angstrom": [[11.424, 0.0, 0.0], [-5.712, 9.894, 0.0], [0.0, 0.0, 23.622]], "sites_fractional": [["W", 0.1479, 0.6865, 0.0643], ["Se", 0.8166, 0.3553, 0.9935], ["Se", 0.8153, 0.3529, 0.1323], ["W", 0.317, 0.0216, 0.0628], ["Se", 0.9795, 0.6873, 0.996], ["Se", 0.9817, 0.6876, 0.135], ["W", 0.149, 0.1887, 0.0626], ["Se", 0.8156, 0.8527, 0.9932], ["Se", 0.8149, 0.8525, 0.1335], ["W", 0.3153, 0.52, 0.0635], ["Se", 0.9815, 0.1871, 0.9922], ["Se", 0.9819, 0.1859, 0.1338], ["W", 0.4814, 0.853, 0.0627], ["Se", 0.1489, 0.5208, 0.9932], ["Se", 0.1495, 0.5203, 0.1346], ["W", 0.4816, 0.3532, 0.0632], ["Se", 0.148, 0.0195, 0.9929], ["Se", 0.1517, 0.0238, 0.132], ["W", 0.6477, 0.6855, 0.0636], ["Se", 0.3159, 0.3546, 0.9925], ["Se", 0.3154, 0.3534, 0.1338], ["W", 0.8157, 0.0204, 0.0629], ["Se", 0.482, 0.6859, 0.9929], ["Se", 0.4817, 0.6876, 0.1336], ["W", 0.6477, 0.1867, 0.0625], ["Se", 0.3136, 0.8523, 0.9929], ["Se", 0.3153, 0.8545, 0.1338], ["W", 0.8136, 0.5208, 0.0645], ["Se", 0.4824, 0.1874, 0.9921], ["Se", 0.4825, 0.1874, 0.1339], ["W", 0.9821, 0.8545, 0.0644], ["Se", 0.6489, 0.5198, 0.9929], ["Se", 0.6459, 0.5186, 0.1342], ["W", 0.9838, 0.3536, 0.0635], ["Se", 0.6491, 0.0202, 0.9924], ["Se", 0.6471, 0.0204, 0.1321], ["Y", 0.3923, 0.4548, 0.784], ["O", 0.5246, 0.3842, 0.8226], ["O", 0.2718, 0.0722, 0.8508], ["O", 0.6225, 0.2007, 0.8646], ["O", 0.3449, 0.7541, 0.7148], ["Y", 0.8761, 0.5554, 0.2964], ["O", 0.0655, 0.6546, 0.8919], ["O", 0.3382, 0.0611, 0.3315], ["O", 0.0829, 0.9316, 0.6946], ["O", 0.2857, 0.702, 0.8367], ["Zr", 0.9949, 0.7488, 0.4223], ["Y", 0.6695, 0.1048, 0.4246], ["O", 0.6398, 0.2752, 0.7563], ["Y", 0.4409, 0.5977, 0.5591], ["O", 0.8868, 0.0825, 0.6121], ["Y", 0.9816, 0.7108, 0.7148], ["O", 0.0576, 0.4362, 0.496], ["O", 0.1904, 0.572, 0.3837], ["Y", 0.5501, 0.8428, 0.3057], ["Zr", 0.0778, 0.9789, 0.523], ["Zr", 0.9272, 0.951, 0.6495], ["O", 0.7383, 0.4884, 0.6914], ["Zr", 0.0079, 0.4129, 0.4181], ["O", 0.4947, 0.4912, 0.3905], ["O", 0.3265, 0.2127, 0.4518], ["Y", 0.1876, 0.8473, 0.3004], ["O", 0.6815, 0.4404, 0.3427], ["O", 0.9539, 0.2726, 0.8255], ["Zr", 0.5628, 0.5337, 0.3007], ["O", 0.2052, 0.8307, 0.4012], ["O", 0.7508, 0.63, 0.2584], ["Zr", 0.5489, 0.3094, 0.6834], ["O", 0.5267, 0.6808, 0.7789], ["O", 0.1842, 0.476, 0.7585], ["O", 0.7635, 0.1417, 0.5132], ["O", 0.7793, 0.3221, 0.2668], ["O", 0.0823, 0.9345, 0.2487], ["O", 0.7492, 0.9583, 0.2485], ["Y", 0.0684, 0.273, 0.5767], ["Zr", 0.3246, 0.4004, 0.4405], ["O", 0.1427, 0.3417, 0.6662], ["O", 0.5925, 0.9754, 0.7271], ["Zr", 0.4549, 0.8158, 0.7927], ["O", 0.7809, 0.6738, 0.7651], ["O", 0.9341, 0.9466, 0.8406], ["Zr", 0.8644, 0.3952, 0.6744], ["Y", 0.7552, 0.8559, 0.7806], ["Zr", 0.4523, 0.1713, 0.814], ["O", 0.0594, 0.9618, 0.4318], ["O", 0.347, 0.7975, 0.2924], ["Y", 0.5517, 0.2279, 0.3076], ["Zr", 0.324, 0.7398, 0.4316], ["Zr", 0.7555, 0.2976, 0.5472], ["O", 0.6814, 0.2777, 0.6327], ["O", 0.4334, 0.9815, 0.815], ["O", 0.6412, 0.7335, 0.5178], ["O", 0.1371, 0.3064, 0.4102], ["O", 0.0673, 0.3475, 0.2896], ["Y", 0.1156, 0.0221, 0.784], ["O", 0.8283, 0.4696, 0.8555], ["Y", 0.0755, 0.5913, 0.5571], ["Zr", 0.9739, 0.0922, 0.4142], ["O", 0.4784, 0.3514, 0.2693], ["O", 0.0298, 0.7698, 0.5093], ["Y", 0.2303, 0.8553, 0.8605], ["O", 0.5935, 0.4142, 0.4999], ["Y", 0.62, 0.7176, 0.426], ["Zr", 0.426, 0.259, 0.5328], ["O", 0.8529, 0.5065, 0.5502], ["O", 0.118, 0.0778, 0.6027], ["Zr", 0.0545, 0.2604, 0.7395], ["O", 0.7862, 0.648, 0.4436], ["Zr", 0.6509, 0.6335, 0.6771], ["O", 0.1002, 0.817, 0.7912], ["O", 0.4973, 0.4501, 0.7109], ["O", 0.8961, 0.8763, 0.5607], ["Y", 0.0527, 0.5171, 0.8239], ["O", 0.5443, 0.212, 0.402], ["O", 0.9483, 0.0506, 0.3308], ["Zr", 0.512, 0.8617, 0.661], ["Y", 0.7648, 0.9617, 0.536], ["O", 0.6801, 0.7551, 0.3364], ["O", 0.4154, 0.2455, 0.618], ["O", 0.9702, 0.7664, 0.3373], ["O", 0.8535, 0.7332, 0.6472], ["O", 0.2024, 0.2492, 0.7817], ["Y", 0.2281, 0.5748, 0.2885], ["Y", 0.7152, 0.1377, 0.7918], ["O", 0.3803, 0.1504, 0.729], ["O", 0.2816, 0.03, 0.5366], ["O", 0.3265, 0.3768, 0.5286], ["O", 0.5044, 0.8154, 0.3963], ["O", 0.4496, 0.6542, 0.6517], ["O", 0.2836, 0.7572, 0.5153], ["O", 0.8848, 0.2183, 0.3883], ["Zr", 0.4216, 0.953, 0.5435], ["Y", 0.7806, 0.6515, 0.5465], ["Zr", 0.343, 0.059, 0.414], ["Zr", 0.6994, 0.4375, 0.4265], ["O", 0.9294, 0.3528, 0.5994], ["Y", 0.8672, 0.8511, 0.285], ["Y", 0.2697, 0.0421, 0.6476], ["O", 0.5544, 0.8935, 0.574], ["O", 0.3857, 0.5977, 0.4642], ["O", 0.6409, 0.0726, 0.3276], ["O", 0.0794, 0.6335, 0.2679], ["Zr", 0.731, 0.4785, 0.7919], ["O", 0.5973, 0.5542, 0.6016], ["O", 0.7798, 0.9628, 0.4382], ["O", 0.9341, 0.5455, 0.3959], ["O", 0.3782, 0.9315, 0.6285], ["O", 0.437, 0.6067, 0.2802], ["O", 0.7105, 0.8382, 0.6806], ["O", 0.4415, 0.9686, 0.4528], ["O", 0.2251, 0.5352, 0.5903], ["O", 0.7846, 0.3341, 0.4547], ["O", 0.0196, 0.1197, 0.5028], ["O", 0.0643, 0.5921, 0.6579], ["O", 0.9276, 0.513, 0.7545], ["Zr", 0.2345, 0.5634, 0.6751], ["O", 0.6519, 0.9355, 0.8285], ["O", 0.5444, 0.1649, 0.5347], ["Y", 0.851, 0.1655, 0.2962], ["O", 0.9477, 0.0459, 0.7344], ["O", 0.8731, 0.2582, 0.7223], ["H", 0.1334, 0.0297, 0.2407], ["H", 0.7322, 0.957, 0.2084], ["H", 0.7869, 0.3295, 0.2257], ["H", 0.1114, 0.3029, 0.3071], ["H", 0.9757, 0.2338, 0.8572], ["H", 0.9683, 0.6192, 0.8915], ["H", 0.6884, 0.2943, 0.8745], ["H", 0.9264, 0.9148, 0.8789]]}, "structure_after_r2scan": {"lattice_angstrom": [[11.424, 0.0, 0.0], [-5.712, 9.894, 0.0], [0.0, 0.0, 23.622]], "sites_fractional": [["W", 0.1886, 0.7585, 0.0615], ["Se", 0.8573, 0.4267, 0.9903], ["Se", 0.8559, 0.4281, 0.1307], ["W", 0.3568, 0.0949, 0.0605], ["Se", 0.0244, 0.7644, 0.9914], ["Se", 0.0217, 0.7585, 0.1321], ["W", 0.19, 0.2608, 0.0614], ["Se", 0.8577, 0.9271, 0.9905], ["Se", 0.8573, 0.9255, 0.1308], ["W", 0.3573, 0.5935, 0.0617], ["Se", 0.0231, 0.2605, 0.9905], ["Se", 0.0223, 0.2596, 0.1322], ["W", 0.5237, 0.9266, 0.0603], ["Se", 0.1916, 0.5932, 0.9911], ["Se", 0.1907, 0.593, 0.1328], ["W", 0.5229, 0.4262, 0.0603], ["Se", 0.1895, 0.0949, 0.9902], ["Se", 0.1924, 0.0959, 0.1319], ["W", 0.6889, 0.7589, 0.0603], ["Se", 0.3557, 0.4271, 0.9901], ["Se", 0.3578, 0.4268, 0.1322], ["W", 0.8559, 0.0936, 0.0608], ["Se", 0.5224, 0.7592, 0.9897], ["Se", 0.524, 0.7608, 0.1318], ["W", 0.6888, 0.2596, 0.06], ["Se", 0.3551, 0.9259, 0.9902], ["Se", 0.3566, 0.9273, 0.1312], ["W", 0.8558, 0.5945, 0.0601], ["Se", 0.5227, 0.2602, 0.9891], ["Se", 0.5236, 0.2604, 0.1314], ["W", 0.0253, 0.9285, 0.0619], ["Se", 0.689, 0.5931, 0.9889], ["Se", 0.6886, 0.5925, 0.1308], ["W", 0.0242, 0.4273, 0.0614], ["Se", 0.6902, 0.0932, 0.9893], ["Se", 0.6887, 0.0939, 0.1312], ["Y", 0.3809, 0.4338, 0.7855], ["O", 0.5117, 0.3625, 0.8241], ["O", 0.2584, 0.0487, 0.8509], ["O", 0.607, 0.1797, 0.8663], ["O", 0.3369, 0.7337, 0.7161], ["Y", 0.8666, 0.5365, 0.2976], ["O", 0.0514, 0.6351, 0.8946], ["O", 0.3281, 0.0435, 0.3321], ["O", 0.0712, 0.9098, 0.6938], ["O", 0.2744, 0.6806, 0.8382], ["Zr", 0.9854, 0.7296, 0.4232], ["Y", 0.6567, 0.0846, 0.426], ["O", 0.626, 0.253, 0.757], ["Y", 0.4294, 0.5753, 0.56], ["O", 0.8768, 0.063, 0.6122], ["Y", 0.9685, 0.6884, 0.7138], ["O", 0.0489, 0.4186, 0.4942], ["O", 0.1842, 0.5574, 0.3846], ["Y", 0.5396, 0.8246, 0.3066], ["Zr", 0.0699, 0.9608, 0.5234], ["Zr", 0.9165, 0.9309, 0.649], ["O", 0.7277, 0.4663, 0.6912], ["Zr", 0.9995, 0.3938, 0.4163], ["O", 0.4785, 0.471, 0.3889], ["O", 0.3099, 0.1869, 0.4537], ["Y", 0.1765, 0.8319, 0.3003], ["O", 0.6709, 0.4225, 0.3443], ["O", 0.9427, 0.2543, 0.8269], ["Zr", 0.5525, 0.5168, 0.3009], ["O", 0.1961, 0.8125, 0.4015], ["O", 0.7421, 0.6118, 0.259], ["Zr", 0.5382, 0.2881, 0.6831], ["O", 0.5162, 0.6604, 0.7789], ["O", 0.168, 0.4564, 0.759], ["O", 0.7473, 0.116, 0.5137], ["O", 0.7663, 0.3015, 0.2652], ["O", 0.0714, 0.9169, 0.246], ["O", 0.7365, 0.9411, 0.2489], ["Y", 0.0631, 0.2531, 0.5774], ["Zr", 0.3137, 0.3797, 0.4411], ["O", 0.1332, 0.3219, 0.6677], ["O", 0.59, 0.9509, 0.7298], ["Zr", 0.4445, 0.7946, 0.7943], ["O", 0.7669, 0.6527, 0.7638], ["O", 0.9226, 0.9224, 0.8386], ["Zr", 0.8537, 0.373, 0.675], ["Y", 0.7425, 0.8378, 0.7793], ["Zr", 0.4388, 0.1508, 0.8141], ["O", 0.0461, 0.9396, 0.4324], ["O", 0.3378, 0.7836, 0.2918], ["Y", 0.5411, 0.2108, 0.3089], ["Zr", 0.3151, 0.7214, 0.4338], ["Zr", 0.747, 0.275, 0.548], ["O", 0.6716, 0.2553, 0.6333], ["O", 0.4239, 0.962, 0.8145], ["O", 0.6306, 0.711, 0.5191], ["O", 0.1285, 0.2868, 0.4084], ["O", 0.046, 0.3413, 0.3028], ["Y", 0.1048, 0.0013, 0.7826], ["O", 0.8147, 0.4483, 0.8544], ["Y", 0.0644, 0.5695, 0.5572], ["Zr", 0.9605, 0.0699, 0.4154], ["O", 0.4731, 0.3358, 0.2682], ["O", 0.0216, 0.7502, 0.5098], ["Y", 0.218, 0.8342, 0.8595], ["O", 0.5733, 0.3983, 0.4967], ["Y", 0.609, 0.6961, 0.4269], ["Zr", 0.4146, 0.2397, 0.5334], ["O", 0.8392, 0.4837, 0.5483], ["O", 0.1079, 0.0603, 0.603], ["Zr", 0.042, 0.2409, 0.7406], ["O", 0.7773, 0.6294, 0.444], ["Zr", 0.6386, 0.6114, 0.6774], ["O", 0.0884, 0.7937, 0.7905], ["O", 0.489, 0.4284, 0.7134], ["O", 0.8882, 0.8571, 0.5605], ["Y", 0.0377, 0.4982, 0.8241], ["O", 0.5324, 0.1924, 0.4033], ["O", 0.9348, 0.0303, 0.3315], ["Zr", 0.5057, 0.8394, 0.6626], ["Y", 0.7538, 0.9391, 0.5367], ["O", 0.6691, 0.7343, 0.3366], ["O", 0.4047, 0.2255, 0.6187], ["O", 0.9611, 0.7487, 0.3374], ["O", 0.841, 0.7114, 0.6467], ["O", 0.19, 0.2296, 0.7829], ["Y", 0.219, 0.5621, 0.2904], ["Y", 0.7015, 0.116, 0.7946], ["O", 0.3663, 0.1287, 0.7295], ["O", 0.2711, 0.0078, 0.5401], ["O", 0.3106, 0.3535, 0.53], ["O", 0.4936, 0.795, 0.3967], ["O", 0.4391, 0.6305, 0.6532], ["O", 0.2742, 0.7379, 0.5175], ["O", 0.872, 0.1939, 0.3914], ["Zr", 0.4137, 0.934, 0.5455], ["Y", 0.7698, 0.6314, 0.5474], ["Zr", 0.3331, 0.0384, 0.4145], ["Zr", 0.6907, 0.4187, 0.428], ["O", 0.9209, 0.3336, 0.599], ["Y", 0.8573, 0.8328, 0.2862], ["Y", 0.2592, 0.0208, 0.6476], ["O", 0.5443, 0.8708, 0.5753], ["O", 0.376, 0.5774, 0.4654], ["O", 0.6301, 0.0553, 0.3293], ["O", 0.0693, 0.6183, 0.2672], ["Zr", 0.7171, 0.4579, 0.7908], ["O", 0.5848, 0.528, 0.6023], ["O", 0.7678, 0.9376, 0.4392], ["O", 0.9251, 0.5265, 0.3959], ["O", 0.3741, 0.9151, 0.6305], ["O", 0.4273, 0.5905, 0.2792], ["O", 0.6985, 0.8171, 0.6784], ["O", 0.4312, 0.9478, 0.4545], ["O", 0.2136, 0.513, 0.5913], ["O", 0.7732, 0.3124, 0.4554], ["O", 0.0099, 0.101, 0.503], ["O", 0.0531, 0.5716, 0.6582], ["O", 0.9138, 0.4913, 0.7542], ["Zr", 0.223, 0.5429, 0.676], ["O", 0.6404, 0.9135, 0.8313], ["O", 0.5344, 0.1485, 0.5348], ["Y", 0.8383, 0.1469, 0.2988], ["O", 0.9373, 0.026, 0.7341], ["O", 0.8595, 0.2357, 0.7233], ["H", 0.1228, 0.0113, 0.2356], ["H", 0.7184, 0.9398, 0.2091], ["H", 0.7771, 0.3145, 0.2247], ["H", 0.0914, 0.3047, 0.3258], ["H", 0.9671, 0.2169, 0.8584], ["H", 0.955, 0.6031, 0.8939], ["H", 0.6729, 0.2739, 0.8753], ["H", 0.9164, 0.8912, 0.8768]]}, "definitions": "The barrier for holes is the channel's valence edge less the insulator's, and that for electrons is the insulator's conduction edge less the channel's. By our own rule, the glass's valence edge passes over one filled level for every 20 anions, which in oxides usually puts it 0.2 to 0.7 eV under the highest, and with nitrogen can put it further. Its conduction edge passes over up to as many empty levels that are spread over fewer than ten atoms.", "run_times": ["r²SCAN and HSE06 on the channel in our DFT code, 2 runs (3 to 12 atoms): 24 to 45 s each on 16 vCPUs (AMD EPYC, Intel Xeon).", "melt, quench and vibrations of the glass with PET-MAD, 6 runs (99 atoms): 1,968 to 2,516 s each on 4 vCPUs (AMD EPYC).", "r²SCAN relaxation of the glass in our DFT code, 6 runs (99 atoms): 97 to 996 s each on 16 vCPUs (AMD EPYC, Intel Xeon).", "levels of the glass in our DFT code, once with HSE06 and twice with dielectric-dependent PBE0, 6 runs (99 atoms): 216 to 471 s each on 16 vCPUs (AMD EPYC, Intel Xeon).", "melt and quench of the film with PET-MAD, 16 runs (133 atoms): 1,495 to 4,224 s each on 4 vCPUs (AMD EPYC).", "relaxation of the sheet on the film with PET-MAD and D3, 16 runs (169 atoms): 485 to 996 s each on 4 vCPUs (AMD EPYC).", "r²SCAN+rVV10 relaxation of the stack in our DFT code, 16 runs (169 atoms): 69 to 184 s each on 16 vCPUs (AMD EPYC, Intel Xeon)."]}